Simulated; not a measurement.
{"formula": "LaRu2Al10", "space_group": "Cmcm", "property": "relaxed structure and formation energy", "method": {"name": "r²SCAN", "program": "dft", "known_error": "On alloys and other crystals with few anions or none in our tests, it missed measured formation enthalpies by 0.05 eV per atom and volumes by 1.5% on average. Its competing phases and elements may have used any of our builds. Put on one zero, their energies agreed within 0.13 meV per atom in nine of ten, but about one magnetic run in fifty ended in another state."}, "notes": ["A learned potential took the relaxation's first steps, and DFT finished it. No distortion of lower symmetry was looked for, except any that an order of spins or orbitals brings, so the crystal may be unstable against one.", "The hull is built from a list of measured and predicted phases of these elements, in the same method. Most of those were relaxed by a learned potential and then loosely by DFT, which in a few left the potential's cell as it was.", "In our tests the cohesive energies of 22 transition metals missed by 0.4 eV per atom on average, and a compound carries its elements' errors in proportion.", "The states at the Fermi level are averaged over about 0.1 eV.", "A label such as Al1 counts that element's sites, in the structure's order.", "The formation energy is relative to double hcp La, hcp Ru and fcc Al.", "Our list of phases has no other structure of this formula, so none was compared.", "The relaxed crystal is itself among the listed phases, one from the Materials Project."], "structure": {"cell": {"a": 9.107, "b": 10.294, "c": 9.171}, "sites": [["La", "4c", 0, 0.1216, 0.25], ["Ru", "8d", 0.25, 0.25, 0], ["Al", "8e", 0.2295, 0, 0], ["Al", "8f", 0, 0.164, 0.6019], ["Al", "8f", 0, 0.3782, 0.0523], ["Al", "8g", 0.1481, 0.63, 0.25], ["Al", "8g", 0.2278, 0.3643, 0.25]], "relaxed_in": "r²SCAN", "before_relaxation": {"source": "a calculated one from the Materials Project", "space_group": "Cmcm", "cell": {"a": 9.101, "b": 10.289, "c": 9.168}, "sites": [["La", "4c", 0, 0.1219, 0.25], ["Ru", "8d", 0.25, 0.25, 0], ["Al", "8e", 0.2295, 0, 0], ["Al", "8f", 0, 0.1639, 0.6021], ["Al", "8f", 0, 0.3783, 0.0519], ["Al", "8g", 0.1483, 0.6308, 0.25], ["Al", "8g", 0.2274, 0.365, 0.25]]}}, "values": {"formation_energy_eV_per_atom": -0.557, "energy_above_hull_meV_per_atom": 0, "cohesive_energy_eV_per_atom": 4.59, "band_gap_eV": 0.0, "states_at_fermi_level_per_eV_per_atom": 0.23, "unenhanced_sommerfeld_coefficient_mJ_per_K2_per_mol_of_atoms": 0.54, "density_g_per_cm3": 4.72, "volume_Å3_per_atom": 16.53, "magnetic_order": "none", "dimensions_of_bonding": 3, "is_polar": false, "nearest_neighbours_Å": {"Ru–Al": 2.58, "Al–Al": 2.62, "La–Al": 3.2}, "neighbours": {"La": "16 Al at 3.20 to 3.63 Å and 4 Ru at 3.49 Å", "Ru": "10 Al at 2.58 to 2.76 Å and 2 La at 3.49 Å [icosahedron]", "Al1": "2 Ru at 2.58 Å, 8 Al at 2.71 to 2.88 Å and 2 La at 3.35 Å", "Al2 and Al5": "2 Ru at 2.58 to 2.62 Å, 8 Al at 2.62 to 2.86 Å and 2 La at 3.24 to 3.63 Å", "Al3": "8 Al at 2.62 to 3.08 Å, 2 Ru at 2.68 Å and 1 La at 3.20 Å", "Al4": "9 Al at 2.66 to 3.08 Å, 2 Ru at 2.76 Å and 1 La at 3.21 Å"}, "lowest_mixture_of_other_formulas": [{"formula": "Ru4Al13", "space_group": "C2/m", "share_of_atoms": 0.654, "formation_energy_eV_per_atom": -0.57}, {"formula": "La3Al11", "space_group": "Immm", "share_of_atoms": 0.269, "formation_energy_eV_per_atom": -0.414, "structure_is_from": "the Materials Project"}, {"formula": "LaAl3", "space_group": "P6_3/mmc", "share_of_atoms": 0.077, "formation_energy_eV_per_atom": -0.481, "structure_is_from": "the Materials Project"}], "energy_above_that_mixture_meV_per_atom": -36}, "notes_on_the_results": {"notes": ["No lower state came from starting with parallel or opposed spins."]}, "run_times": {"relaxation_and_ground_state": ["The learned potential PET-MAD, first guess at the structure, which DFT may not use (26 atoms): 20 s on 4 vCPUs (AMD EPYC).", "r²SCAN single point, 2 runs (26 atoms): 14 s (72 k-points, light settings) and 33 s (32 k-points, spin-polarised) on 4 vCPUs (AMD EPYC).", "r²SCAN single point, 8 runs: from 9 s (26 atoms, 72 k-points, spin-polarised, light settings) to 24 s (52 atoms, 36 k-points, spin-polarised, light settings) on 16 vCPUs (AMD EPYC), summing to 1.8 min.", "r²SCAN relaxation (26 atoms, 108 k-points, 5 steps): 18 s on 16 vCPUs (AMD EPYC).", "r²SCAN single point with band energies (26 atoms, 108 k-points, bands at 109 k-points): 18 s on 16 vCPUs (AMD EPYC).", "Together these used 43 vCPU-minutes."]}}